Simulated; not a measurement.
{"film": "amorphous Ta₃N₅", "guest": "Hf", "charge": "+4", "method": "Plane-wave PAW DFT in our DFT code, at Γ, in fixed periodic cells with one added atom of the guest. Many starts were proposed by a learned potential, and r²SCAN found every structure here, with a cutoff of 330 eV, coarse grids and a held total spin. Energies are single points at those structures, with a free spin and the program's search for lower electronic states, in r²SCAN, r²SCAN+rVV10 and PBEsol at 570 eV, and in HSE06 and DD-PBE0 at 510 eV. (The cutoffs are smooth, and the program's warnings quote their upper ends, 10% higher.) Another method may prefer another site, spin or path than r²SCAN's. DD-PBE0 is PBE0 with 1/ε∞ of exact exchange, here 0.11. A full shell with a wide gap was tested for a magnetic state only in r²SCAN. There is no spin–orbit coupling, and no thermal or zero-point term. A cell's highest filled and lowest empty Kohn–Sham levels are given where they lie at the guest, shifted for its images, which can put them outside the gap.", "cells": "The film is modelled by 5 periodic cells, with no surface, which were chosen from 8 for a low energy and a wide gap. They were quenched from the melt, with springs to keep hot anions from pairing: 3 by the learned potential NEP89, under 1 GPa, at a median of about 40 K/ps and 2 by the learned potential PET-MAD-S 1.6 at a median of about 300 K/ps. The learned potential PET-MAD-S 1.6 then annealed each briefly and kept whichever of 230 or more local disturbances lowered it, and r²SCAN+rVV10 relaxed it to zero stress. This record uses 2 of them.", "check_against_measurements": "This film and charge haven't been checked. In the method's main check, which it missed, singly charged ions' barriers in SiO₂ and As₂Se₃ were about a quarter too low. Six looser comparisons were from 56% too low to 31% too high, and four disputed or doubtful measurements were missed by factors of 2 to 9.", "known_errors": "Cells' barriers scatter by a median 21% of their mean. A missed chain leaves a barrier too high, and a missed site too low. Searched twice as hard from another seed, 11 barriers under 2.8 eV moved by a mean of 7% (37% at worst). Higher ones are usually too high: 11 moved by a mean of 12% (39% at worst), mostly downwards. The RPA, at r²SCAN's structures, differed from 113 full shells' barriers by a mean of 4%, and VASP's r²SCAN from 14 barriers by 1%. In cells four times as large, 9 barriers at charge +1 moved by a mean of 1.4%, and 3 other saddles weren't found again. Real films have rarer and deeper traps, and other defects, than a few small cells do.", "film_alone": {"atoms_in_a_cell": {"N": 70, "Ta": 42}, "density_g_per_cm3": 10.28, "r²SCAN_permittivity_at_Γ_as_a_median_of_three_cells": {"static": 42.15, "optical": 8.98}, "gap_at_Γ_eV": {"r²SCAN": 1.71, "r²SCAN+rVV10": 1.7, "PBEsol": 1.41, "HSE06": 2.33, "DD-PBE0": 2.14}}, "definitions": "A cell's barrier is the highest top on the lowest chain of hops found that takes the guest from its lowest site to a site at least 10 Å away, and counts from the lowest site. The search, in r²SCAN, pulled the guest from the low sites in many directions, ran elastic bands between some of them, converged the saddles that mattered, and relaxed to both sides of each. The other methods were run only at the first site and r²SCAN's one or two highest tops, so they can miss their own highest. It's that atom's own barrier, with no field and no other defect. The charge is the whole cell's, and the barrier has no correction for its images. The film's strain energy is that of its atoms as they stand, with the guest taken away, over the untouched film. Its lasting change compares the last site with the first, each emptied and relaxed. Two of the film's atoms count as bonded up to 0.33 Å over their covalent radii's sum, unless both are Si, Ge, B or P and they share two or more N, O or C neighbours. A bond is listed as broken or made only if their distance also changes by over 0.5 Å, and a metal's contacts with metals, Si or Ge aren't listed.", "this_charge's_mean_energy_over_the_stablest_at_mid-gap_eV": {"r²SCAN": 0.0, "HSE06": 0.0}, "methods_spread_percent_of_r²SCAN's": 15, "methods_agree_on_the_cells'_order": true, "rates": {"about": "log₁₀ of the rate a second of such a move, from each method's mean barrier, with an assumed prefactor of 10¹³ a second, no field, and the film and the charge unchanged. An error of 0.2 eV is 1.5 powers of ten at 400 °C.", "100 °C": {"r²SCAN": -56.7, "r²SCAN+rVV10": -57.0, "PBEsol": -46.8, "HSE06": -56.8, "DD-PBE0": -54.1, "r²SCAN's_slowest_and_fastest_cells": [-61.2, -52.3]}, "400 °C": {"r²SCAN": -25.6, "r²SCAN+rVV10": -25.8, "PBEsol": -20.2, "HSE06": -25.7, "DD-PBE0": -24.2, "r²SCAN's_slowest_and_fastest_cells": [-28.1, -23.2]}}, "by_cell": {"cell 1": {"search": "5 paths that a learned potential proposed, 597 pulls and 30 bands met 419 sites and 70 converged saddles, in 45,282 force calls, of which the last 3,325 gained little or nothing.", "r²SCAN": {"lowest_site": {"film's_bonds_changed": {"broken": {"Ta–N": 57}, "made": {"Ta–N": 54}}, "neighbours_Å": "N 2.12, N 2.12, N 2.14, N 2.18, N 2.21", "guest's_Bader_charge_e": 2.56, "cell's_moment_μB": 0, "film's_strain_energy_eV": 2.98, "atoms_within_3.6_Å_of_the_guest_xyz": "N 0.89 -0.64 -1.81; N -0.13 2.09 -0.33; N -1.98 0.61 0.52; N 1.36 -0.17 1.70; N -0.37 -2.07 0.69; Ta 1.25 -2.14 2.16; Ta -1.91 2.65 0.50"}, "highest_top": {"distance_from_the_lowest_site_Å": 2.2, "film's_bonds_changed_since_then": {"broken": {"Ta–N": 27}, "made": {"Ta–N": 28}}, "neighbours_Å": "N 2.05, N 2.07, N 2.16, N 2.19, N 2.60, N 2.94, N 2.96", "guest's_Bader_charge_e": 2.4, "cell's_moment_μB": 0, "film's_strain_energy_eV": 6.43, "atoms_within_3.6_Å_of_the_guest_xyz": "N 0.97 0.69 1.67; N -0.83 -1.44 1.23; N -1.09 0.56 -1.78; N 2.09 -0.42 -0.50; N -1.76 1.26 1.44; N -0.39 2.85 -0.60; N -0.34 -2.36 -1.76; Ta -0.41 -0.13 2.94; Ta 2.75 0.30 1.22; Ta 0.36 2.02 -2.31; Ta -2.16 -2.14 -0.74; N 1.01 0.27 -3.20; Ta -2.43 2.44 -0.01; Ta -0.53 -1.01 -3.28; Ta 2.54 -0.64 -2.43"}, "hops": [{"top_eV": 2.97, "neighbours_at_the_top_Å": "N 2.05, N 2.11, N 2.13, N 2.18, N 2.23", "next_site_eV": 1.22, "neighbours_there_Å": "N 2.18, N 2.28, N 2.28, N 2.31, N 2.32, N 2.39, N 2.74", "guest_moves_Å": 1.2, "film's_largest_move_Å": 2.8, "lesser_sites_passed": 8}, {"top_eV": 3.72, "top_is": "the highest point of a pull or a band, as no saddle converged", "neighbours_at_the_top_Å": "N 2.01, N 2.17, N 2.24, N 2.29, N 2.41, N 2.53", "next_site_eV": 2.25, "neighbours_there_Å": "N 2.22, N 2.22, N 2.23, N 2.30, N 2.33, N 2.41, N 2.78", "guest_moves_Å": 0.1, "film's_largest_move_Å": 1.0, "lesser_sites_passed": 1}, {"top_eV": 5.5, "neighbours_at_the_top_Å": "N 2.05, N 2.07, N 2.16, N 2.19, N 2.60, N 2.94, N 2.96", "next_site_eV": 3.28, "neighbours_there_Å": "N 2.03, N 2.06, N 2.09, N 2.29, N 2.40, N 2.42", "guest_moves_Å": 3.9, "film's_largest_move_Å": 2.6, "lesser_sites_passed": 9}, {"top_eV": 4.96, "neighbours_at_the_top_Å": "N 2.03, N 2.06, N 2.13, N 2.34, N 2.56, N 2.75, N 2.81", "next_site_eV": 1.12, "neighbours_there_Å": "N 2.03, N 2.07, N 2.15, N 2.18, N 2.21", "guest_moves_Å": 5.3, "film's_largest_move_Å": 2.2, "lesser_sites_passed": 7}, {"top_eV": 4.61, "neighbours_at_the_top_Å": "N 2.02, N 2.08, N 2.10, N 2.39, N 2.79, N 2.96", "next_site_eV": 1.46, "neighbours_there_Å": "N 2.05, N 2.10, N 2.22, N 2.25, N 2.26, N 2.35", "guest_moves_Å": 3.2, "film's_largest_move_Å": 2.9, "lesser_sites_passed": 7}, {"top_eV": 4.0, "neighbours_at_the_top_Å": "N 2.05, N 2.15, N 2.15, N 2.16, N 2.42, N 3.01", "next_site_eV": 3.26, "neighbours_there_Å": "N 2.06, N 2.08, N 2.15, N 2.19, N 2.35, N 2.83", "guest_moves_Å": 2.4, "film's_largest_move_Å": 2.3, "lesser_sites_passed": 2}], "film's_bonds_changed_at_the_end": {"broken": {"Ta–N": 39}, "made": {"Ta–N": 36}}, "lasting_change_in_the_film_eV": 0.79}}, "cell 2": {"search": "9 paths that a learned potential proposed, 156 pulls and 9 bands met 151 sites and 42 converged saddles, in 12,345 force calls, of which the last 5,649 gained little or nothing.", "r²SCAN": {"lowest_site": {"film's_bonds_changed": {"broken": {"Ta–N": 8}, "made": {"Ta–N": 7}}, "neighbours_Å": "N 1.93, N 2.09, N 2.17, N 2.23, N 2.35, N 2.71, N 2.90", "guest's_Bader_charge_e": 2.45, "cell's_moment_μB": 0, "film's_strain_energy_eV": 3.89, "atoms_within_3.6_Å_of_the_guest_xyz": "N -0.21 -0.42 -1.87; N 1.80 1.04 -0.26; N -1.00 -1.53 1.17; N -0.70 2.12 -0.11; N 1.57 -1.70 -0.40; N -2.71 0.13 0.06; N 0.01 1.24 2.62; Ta 0.33 2.85 1.41; Ta 3.09 -0.27 -1.04; Ta -0.58 -3.25 0.36; Ta 0.90 -2.12 -2.39; Ta -2.56 1.89 0.99; Ta -1.24 -0.71 3.04; Ta 1.80 2.45 -1.63; N 0.81 -1.12 3.26"}, "highest_top": {"distance_from_the_lowest_site_Å": 6.0, "film's_bonds_changed_since_then": {"broken": {"Ta–N": 9}, "made": {"Ta–N": 9}}, "neighbours_Å": "N 1.95, N 2.15, N 2.21, N 2.24, N 2.28, N 2.52, N 2.96", "guest's_Bader_charge_e": 2.37, "cell's_moment_μB": 0, "film's_strain_energy_eV": 6.57, "atoms_within_3.6_Å_of_the_guest_xyz": "N -0.41 1.06 1.58; N 0.77 -0.72 -1.87; N 0.56 1.83 -1.12; N 0.18 -1.98 1.04; N -1.85 -1.32 -0.18; N 2.46 0.11 0.55; Ta -0.39 -2.63 -0.99; Ta -1.84 -1.27 1.86; N -1.97 0.21 -2.21; Ta 0.75 2.82 0.65; Ta 2.74 -0.30 -1.25; Ta -0.31 0.95 -2.93; N -3.09 0.27 1.58"}, "hops": [{"top_eV": 1.08, "top_is": "the highest point of a pull or a band, as no saddle converged", "neighbours_at_the_top_Å": "N 1.92, N 2.05, N 2.17, N 2.27, N 2.29, N 2.73", "next_site_eV": 0.09, "neighbours_there_Å": "N 2.01, N 2.08, N 2.19, N 2.19, N 2.44, N 2.56", "guest_moves_Å": 0.5, "film's_largest_move_Å": 0.8}, {"top_eV": 1.45, "neighbours_at_the_top_Å": "N 2.09, N 2.13, N 2.20, N 2.23, N 2.30, N 2.47", "next_site_eV": 1.16, "neighbours_there_Å": "N 2.13, N 2.16, N 2.19, N 2.19, N 2.19, N 2.43", "guest_moves_Å": 0.6, "film's_largest_move_Å": 1.8}, {"top_eV": 1.8, "neighbours_at_the_top_Å": "N 2.01, N 2.12, N 2.16, N 2.21, N 2.35, N 2.93", "next_site_eV": 1.37, "neighbours_there_Å": "N 2.04, N 2.06, N 2.17, N 2.27, N 2.38, N 2.57", "guest_moves_Å": 1.4, "film's_largest_move_Å": 0.9, "lesser_sites_passed": 2}, {"top_eV": 4.0, "neighbours_at_the_top_Å": "N 2.08, N 2.09, N 2.14, N 2.19, N 2.34, N 2.88", "next_site_eV": 1.72, "neighbours_there_Å": "N 2.10, N 2.13, N 2.18, N 2.22, N 2.29, N 2.33, N 2.61", "guest_moves_Å": 3.3, "film's_largest_move_Å": 1.3, "lesser_sites_passed": 1}, {"top_eV": 4.83, "neighbours_at_the_top_Å": "N 1.95, N 2.15, N 2.21, N 2.24, N 2.28, N 2.52, N 2.96", "next_site_eV": 0.85, "neighbours_there_Å": "N 2.08, N 2.11, N 2.15, N 2.23, N 2.39, N 2.40", "guest_moves_Å": 6.2, "film's_largest_move_Å": 0.7, "lesser_sites_passed": 1}, {"top_eV": 1.56, "neighbours_at_the_top_Å": "N 2.03, N 2.17, N 2.25, N 2.29, N 2.29, N 2.62, N 2.92", "next_site_eV": 1.11, "neighbours_there_Å": "N 2.02, N 2.08, N 2.13, N 2.16, N 2.19", "guest_moves_Å": 1.4, "film's_largest_move_Å": 0.8}], "film's_bonds_changed_at_the_end": {"broken": {"Ta–N": 7}, "made": {"Ta–N": 12}}, "lasting_change_in_the_film_eV": -1.14}}}, "run_times": ["further relaxations at one charge, in r²SCAN at the searches' cutoff, in our DFT code, 2 runs (113 atoms): 85 to 106 s each on one H100.", "a stretch of the search for hops, in r²SCAN at the searches' cutoff, in our DFT code, 6 runs (113 atoms): 417 to 1,807 s each on one H100.", "searches for saddles and their ends with a learned potential, and not DFT, 4 runs (113 atoms): 541 to 619 s each on one shared H100.", "saddles from proposed paths, in r²SCAN at the searches' cutoff, in our DFT code, 2 runs (113 atoms): 261 to 305 s each on one H100.", "bands that could complete a lower chain, in r²SCAN at the searches' cutoff, in our DFT code, 2 runs (113 atoms): 32 to 47 s each on one H100.", "single points in r²SCAN, with the search for lower states, in our DFT code, 8 runs (112 to 113 atoms): 553 to 1,029 s each on 8 vCPUs (AMD EPYC 9755).", "single points in r²SCAN, then r²SCAN+rVV10, then PBEsol, with the search for lower states, in our DFT code, 4 runs (113 atoms): 289 to 386 s each on 8 vCPUs (AMD EPYC 9755).", "single points in HSE06, then DD-PBE0, with the search for lower states, in our DFT code, 3 runs (113 atoms): 21 to 54 s each on one H100.", "single points in HSE06, then DD-PBE0, with the search for lower states, in our DFT code (113 atoms): 416 s on 16 vCPUs (Intel Xeon 6975P-C).", "relaxations of the film with the guest taken out, in r²SCAN at the searches' cutoff, in our DFT code, 2 runs (112 atoms): 347 to 506 s each on 4 vCPUs (AMD EPYC 9755)."]}